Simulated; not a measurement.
{"formula": "KFeGaF6", "space_group": "C2/c", "property": "orbital make-up of the electronic states", "method": {"name": "r²SCAN+U (U = 2.5 eV on Fe), with Löwdin's projections of the states", "program": "our DFT code", "known_error": "In our tests on eleven compounds of Cr to Ni, VASP's U, which acts on other orbitals than our DFT code's, gave the d states 1 to 9 points more of the valence edge, in one made the lowest empty state another band's, and moved the d states' centre up by up to 0.4 eV and the anion's p down by up to 0.6 in the five where those were compared, while another choice of orbitals often changes a share by 10 to 60% of itself."}, "notes": ["Our DFT code projects the states on free atoms' orbitals, made orthogonal by Löwdin's method, and our own script averages over energy, so counts and shares are approximate.", "A shell's centre is the mean energy of the middle 80% of its filled states, over all its element's atoms, and its marks are the means around their 10% and 90% points. Its count includes its share of the bonds, so a formally empty shell has one too.", "What a shell has below the lowest energy that is counted, as in the 2s bands of N, O and F, is left out, so its count can be short.", "Energies are from the valence-band top, and states are counted down to −12 eV, or −17 for K 3p and Ga 4s. A shell may have gaps between its marks, so its centre is a mean and needn't be a level. Weight in a distant band can pull a mark far out, and the centre too.", "The U lowers the filled states of the shell that it acts on and raises the empty ones, so these figures depend on its size.", "The shares of the highest filled and the lowest empty state are means over any states that are degenerate with them. Those within 0.3 eV can differ, since a flatter band nearby can outweigh that state.", "The remaining notes are on the crystal's structure and ground state.", "The crystal's structure is within 0.1 Å of space group P-31c.", "In our tests on five chlorides and bromides, the gap in r²SCAN with a U was up to 1.5 eV too narrow. We have tested no fluoride, whose gap may be several eV too narrow.", "r²SCAN+U can choose the wrong magnetic order, or give one to a crystal that really has none.", "With a U, an order of the d orbitals can distort a crystal far more than it really does."], "caution": "Some of these results are doubtful; see the notes after them.", "values": {"filled_shells": {"K 3p": {"electrons_per_atom": 6.0, "centre_eV": -12.41, "lower_mark_eV": -12.4, "upper_mark_eV": -12.4}, "Fe 3d": {"electrons_per_atom": 6.1, "centre_eV": -3.29, "lower_mark_eV": -6.5, "upper_mark_eV": -0.3}, "Ga 4s": {"electrons_per_atom": 0.4, "centre_eV": -8.24, "lower_mark_eV": -8.3, "upper_mark_eV": -8.0}, "Ga 4p": {"electrons_per_atom": 0.5, "centre_eV": -6.45, "lower_mark_eV": -6.9, "upper_mark_eV": -5.1}, "F 2p": {"electrons_per_atom": 5.6, "centre_eV": -5.07, "lower_mark_eV": -6.8, "upper_mark_eV": -4.0}}, "shares_within_0.3_eV_of_the_valence_band_top_percent": {"Fe 3d": 94, "F 2p": 5, "the rest": 1}, "shares_within_0.3_eV_of_the_conduction_band_bottom_percent": {"Fe 3d": 20, "Ga 4s": 12, "F 2p": 6, "Ga 4p": 1, "the rest": 61}, "shares_of_the_highest_filled_state_percent": {"Fe 3d": 93, "F 2p": 6, "the rest": 1}, "shares_of_the_lowest_empty_state_percent": {"Ga 4s": 13, "F 2p": 5, "the rest": 82}, "other_spins_edge_below_the_valence_band_top_eV": 1.92, "other_spins_edge_above_the_conduction_band_bottom_eV": 0.12, "top_and_bottom_have_opposite_spins": true}, "structure": {"cell": {"a": 5.339, "b": 9.292, "c": 11.212, "beta": 90.04}, "sites": [["K", "4a", 0, 0, 0], ["Fe", "4e", 0, 0.3336, 0.25], ["Ga", "4e", 0, 0.667, 0.25], ["F", "8f", 0.1225, 0.4882, 0.8445], ["F", "8f", 0.1656, 0.1962, 0.8466], ["F", "8f", 0.2025, 0.1802, 0.343]], "relaxed_in": "r²SCAN+U (U = 2.5 eV on Fe)", "starting_structure": "a calculated one from the Alexandria database"}, "ground_state": {"method": "r²SCAN+U", "program": "our DFT code", "energy_above_hull_meV_per_atom": 14, "magnetic_order": "ferromagnetic", "kind_of_order_is_decided_in_this_method": false}, "notes_on_the_results": {"notes": ["The highest energy at which K 3p holds most of the states is −12.35 eV, and the next band begins 3.95 eV above that.", "The rest of the states lies in shells that aren't named, such as most elements' outer s, or in no orbital, as between the atoms. At the conduction-band bottom it is so large that the named shells are a poor description. Most metals' empty p shells aren't projected on, so their neighbours' counts and shares take in part of that weight.", "The remaining notes are on the crystal's structure and ground state.", "The crystal's relaxation began in space group P-31c with 18 atoms in the primitive cell, and didn't keep that symmetry.", "The magnetic order is undecided, since the lowest states are too close to rank with confidence.", "The gap depends on the order: in r²SCAN+U and on the same k-points, another state, with opposed spins and no net moment, has a gap that is 0.07 eV wider.", "The electrons with a U may settle in several states, and this is the lowest that a search found in this cell."]}, "run_times": {"this_property": ["Our DFT code, r²SCAN+U single point with density of states (18 atoms, 108 k-points, 720-point k-mesh for the density of states, spin-polarised): 41 s on 16 vCPUs (AMD EPYC)."]}}